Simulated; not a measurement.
{"formula": "InP", "space_group": "F-43m", "property": "sound speeds, the Debye temperature, and rough estimates of the thermal conductivity", "method": {"name": "Christoffel's equation for sound, starting from the crystal as relaxed in r²SCAN+D4", "program": "dft", "run_in": "r²SCAN+D4", "by_quantity": ["Debye temperature, longitudinal speed of sound, transverse speed of sound: r²SCAN+D4, from the elastic constants"], "in_general": "The elastic constants, from strained cells in the ground state's own method, give the speeds and the Debye temperature. Cahill's model gives the conductivity of a glass, and Slack's formula a rough one for the crystal, with no scattering calculated and the anharmonicity guessed from Poisson's ratio. In our test on 51 measured crystals, with r²SCAN's elastic constants, Slack's was typically off by a factor of 2.6, either way. The ground state's own program gives the stresses. Our own scripts fit the elastic constants to them, and apply the published formulas."}, "structure": {"cell": {"a": 5.888}, "sites": [["In", "4a", 0, 0, 0], ["P", "4c", 0.25, 0.25, 0.25]], "relaxed_in": "r²SCAN+D4", "starting_structure": "a measured one from the Crystallography Open Database"}, "values": {"longitudinal_sound_speed_of_a_polycrystal_in_km/s": 4.95, "shear_sound_speed_of_a_polycrystal_in_km/s": 2.69, "Debye_mean_of_the_sound_speeds_in_km/s": 2.98, "highest_sound_speed_in_any_direction_in_km/s": 5.27, "lowest_sound_speed_in_any_direction_in_km/s": 2.16, "acoustic_impedance_of_a_polycrystal_in_MRayl": 23.5, "Debye_temperature_from_the_elastic_constants_in_K": 301, "least_lattice_thermal_conductivity_at_300_K_by_Cahill's_model_in_W/(m_K)": 0.62, "lattice_thermal_conductivity_at_300_K_by_Slack's_formula_in_W/(m_K)": 13.2}, "notes_on_the_results": {"notes": ["Sound, from the elastic constants by the DFT code's r²SCAN+D4: in a polycrystal 4.95 km/s lengthwise and 2.69 in shear, from a bulk modulus of 70.3 GPa, a shear modulus of 34.4 GPa and a density of 4.74 g/cm³. Its acoustic impedance is 23.5 MRayl.", "The three waves' speeds in km/s are 4.59, 3.12 and 3.12 along a. Over all directions they range from 2.16 to 5.27.", "Debye temperature: 301 K, from a mean speed of 2.98 km/s, which is over the single crystal's directions and weights the slowest waves most.", "Cahill's model gives 0.62 W/(m K) at 300 K for the conductivity that its lattice would have as a glass, which is roughly the least that it could have.", "Slack's formula gives 13 W/(m K) at 300 K, for 2 atoms in the primitive cell and a Grüneisen parameter of 1.71, which is only guessed from Poisson's ratio, 0.29. No scattering of phonons was calculated.", "A scan of these strained cells with the program dftd4 found no sharp step in D4."]}, "run_times": {"this_calculation": ["r²SCAN+D4 relaxation in a fixed cell for the elastic constants, 3 runs (2 atoms, 7×7×7 k-mesh): from 3 s (1 step) to 8 s (3 steps) on 4 vCPUs (Intel Xeon), summing to 18 s.", "dftd4, D4 dispersion coefficients under strain (2 atoms): 1 s on 4 vCPUs (AMD EPYC).", "Together these used 76 vCPU-seconds."]}}